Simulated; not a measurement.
{"formula": "Tl3Ce3ScS8", "space_group": "R-3m", "property": "electric field gradients and quadrupole couplings", "method": {"name": "r²SCAN+rVV10", "program": "dft", "known_error": "In our tests on 74 crystals, none a known magnet or with a U, 83 quadrupole couplings lay typically 10% from the measured ones, but small ones can be far off, and in four salts with nearly degenerate d orbitals Fe's Mössbauer splittings were mostly 1.6 to 3 times too large."}, "notes": ["The gradients are for atoms at rest. Vzz is the tensor's principal value of largest size. A coupling is the size of eQVzz/h, for the isotope's tabulated quadrupole moment Q (Stone, IAEA, INDC(NDS)-0833, 2021). A site's number counts its element's sites in the structure's order.", "Spin–orbit coupling is left out, which can move the gradients at and beside Tl and Ce. In our tests it moved some heavy elements' by next to nothing, and Bi's in Bi₂Se₃ by over half.", "We haven't compared a gradient at Tl with measurement, so the known error doesn't cover it.", "The gradients are those of the magnetic state, whose order, uneven filling of the orbitals or slight distortion can give a site a gradient or an asymmetry that the structure's symmetry forbids. Where it makes a site's atoms differ, the largest is given. An NQR line leaves out the hyperfine field of that order, which would split it.", "The remaining notes are on the crystal's structure and ground state.", "r²SCAN leaves the 4f electron of trivalent Ce at the Fermi level, which can make an insulator a metal. A partly filled 4f shell has several states in r²SCAN, and a calculation can end in one that is up to 0.1 eV per atom above the lowest.", "r²SCAN+rVV10 can give a metal moments that are too large, or that the real one lacks, and can choose the wrong order."], "caution": "Some of these results are doubtful; see the notes after them.", "values": {"sites": {"Tl": {"Vzz_1e21_V_per_m2": -7.95, "asymmetry": 0.05}, "Ce": {"Vzz_1e21_V_per_m2": null}, "Sc": {"Vzz_1e21_V_per_m2": 0.48, "asymmetry": 0.0, "Vzz_axis": "along c", "isotope": "45Sc", "quadrupole_coupling_size_MHz": 2.55, "highest_NQR_line_MHz": 0.547}, "S1": {"Vzz_1e21_V_per_m2": 1.93, "asymmetry": 0.0, "isotope": "33S", "quadrupole_coupling_size_MHz": 3.24, "highest_NQR_line_MHz": 1.62}, "S2": {"Vzz_1e21_V_per_m2": 1.3, "asymmetry": 0.52, "isotope": "33S", "quadrupole_coupling_size_MHz": 2.19, "highest_NQR_line_MHz": 1.14}}}, "structure": {"cell": {"a": 8.097, "c": 22.273}, "sites": [["Tl", "9d", 0.5, 0, 0.5], ["Ce", "9e", 0.5, 0, 0], ["Sc", "3a", 0, 0, 0], ["S", "6c", 0, 0, 0.2644], ["S", "18h", 0.1576, 0.8424, 0.0645]], "relaxed_in": "r²SCAN+rVV10", "starting_structure": "a calculated one from the Alexandria database"}, "ground_state": {"method": "r²SCAN+rVV10", "program": "dft", "energy_above_hull_meV_per_atom": 51, "magnetic_order": "antiferromagnetic", "kind_of_order_is_decided_in_this_method": false}, "notes_on_the_results": {"notes": ["In 10²¹ V/m², Vzz comes out as +5.95 (asymmetry 0.73) at Ce. That isn't given as a value, since the f shell may be partly filled, and this calculation can't be relied on for which of its orbitals are filled.", "At Tl, S1 and S2, a coarser mesh of k-points may change the gradient by up to a quarter, or by 0.04 × 10²¹ V/m² where it is small.", "The remaining notes are on the crystal's structure and ground state.", "The magnetic order is undecided, since the lowest states are too close to rank with confidence.", "The magnetic order is in doubt, since the runs that ranked the orders may have filled the orbitals differently.", "The ground state's Fermi level lies less than 0.1 eV above a gap of about 0.7 eV, with 4 electrons between them for every 30 atoms, and less than 0.1 eV below a gap of about 0.7 eV, with 2 holes between them for every 30 atoms."]}, "run_times": {"this_property": ["r²SCAN+rVV10 single point with electric field gradients, 2 runs (30 atoms, spin-polarised): 3.4 min (75 k-points) and 7.0 min (140 k-points) on 16 vCPUs (AMD EPYC)."]}}